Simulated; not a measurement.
{"formula": "Pb2ZrTiO6", "space_group": "R3m", "property": "point defect", "of": {"defect": "Pb on Zr's site"}, "method": {"name": "r²SCAN supercell at one k-point, searched from several starting structures in PBEsol, corrected for its size, and set against HSE06's band edges", "program": "VASP 6.6.1, with our DFT code for the band edges and the permittivity, and pydefect 0.10.1 for the correction", "known_error": "This sort of defect wasn't checked systematically, but donors' levels deeper than 0.1 eV were 0.4 eV from measured ones on average, and anion vacancies' 0.6 eV; formation energies were 0.5 eV off for Schottky and Frenkel pairs, nearly all in halides, and a like calculation of neutral oxygen vacancies was 0.8 eV off."}, "notes": ["Charges from +4 to −2 were calculated, in a supercell of 60 atoms whose images lie 10.0 Å apart. There, at one mean-value k-point, away from Γ, VASP relaxed 35 defect structures with PBEsol, and then, with r²SCAN, the best at each charge that the defect held. A relaxation stops, often at its first step in the second functional, once it is predicted to gain under 4 meV more in the first or 8 meV in the second, and that gain is counted. One that runs out of steps may have up to 50 meV left. The size correction (after Kumagai and Oba) uses a static permittivity of 30 to 171 by axis.", "The band edges are HSE06's, by our DFT code, 3.9 eV apart. Aligned by the mean electrostatic potential, HSE06's valence-band top lies 0.43 eV below r²SCAN's, and its conduction-band bottom 0.46 eV above r²SCAN's, whose gap is 2.99 eV with the supercell's settings. These values leave out spin–orbit coupling, which narrows the ground state's gap by 0.04 eV. Unless it is said below, a deep level stays put while those edges move, so its depth changes by that edge's shift.", "An electron that might trap itself beside it wasn't sought. This Pb has no valence electron left to give once the defect's charge is 0, so at +4 the further holes are on the host's atoms, some of which may have formed a new bond. Only the nearest neighbours are listed, so longer bonds may be left out.", "The remaining notes are on the crystal's structure and ground state.", "In a wide-gap oxide of Ti, V, Nb, Ta, Mo or W, the gap in r²SCAN is typically 0 to 15% below the measured edge of absorption, by our tests."], "caution": "Some of these results are doubtful; see the notes after them.", "structure": {"cell": {"a": 5.735, "c": 14.245}, "sites": [["Pb", "3a", 0, 0, 0], ["Pb", "3a", 0, 0, 0.4975], ["Zr", "3a", 0, 0, 0.7296], ["Ti", "3a", 0, 0, 0.2297], ["O", "9b", 0.1667, 0.8333, 0.2936], ["O", "9b", 0.1768, 0.8232, 0.7987]], "relaxed_in": "r²SCAN", "starting_structure": "a calculated one from the Materials Project"}, "values": {"stable_charges": null, "transition_levels": null, "formation_energy_with_fermi_level_at_valence_band_top_eV": null, "formation_energy_with_fermi_level_in_mid_gap_eV": null}, "ground_state": {"method": "r²SCAN", "program": "our DFT code", "energy_above_hull_meV_per_atom": 31, "magnetic_order": "none"}, "notes_on_the_results": {"notes": ["The defect's levels aren't settled, since at a charge of +4 the whole cell rearranged. Started from the same rearrangement, the perfect supercell gains nothing that matters in PBEsol, so the rearrangement is the defect's own, and reaches too far for this cell.", "The study goes on without counting those runs of the defect, so none of the numbers below is settled. As the Fermi level rises through the gap, the defect's charge goes from +4 to 0, then −2. (+4/0) lies 0.32 eV above the valence-band top and 3.56 eV below the conduction-band bottom. It takes more than one electron at once (negative U), and there the charge +3 lies 0.99 eV higher, +2 lies 0.61 eV higher and +1 lies 1.82 eV higher. (0/−2) lies 2.02 eV above the valence-band top and 1.87 eV below the conduction-band bottom. It takes more than one electron at once (negative U), and there the charge −1 lies 0.28 eV higher.", "At a charge of 0, it has 6 O at 2.08 to 2.21 Å, where Zr had 6 O at 2.01 to 2.21 Å. At a charge of −2, it has 6 O at 2.30 to 2.47 Å, where Zr had 6 O at 2.01 to 2.21 Å. At a charge of +4, it has 5 O at 2.06 to 2.33 Å, where Zr had 6 O at 2.01 to 2.21 Å, and one O atom has moved 1.8 Å off its site.", "Formation energy, not settled: 1.02 eV with the Fermi level in mid-gap (−0.27 eV at the valence-band top and −2.71 eV at the conduction-band bottom), under the conditions of growth that favour the defect most, with chemical potentials, counted from the elements at 0 K, of −1.40 eV for Pb and −9.03 eV for Zr, in equilibrium with O₂ gas at 1000 K and 1 bar, solid PbO from the Materials Project and solid PbTiO₃ from the Materials Project. Under the conditions that favour it least, it costs 1.40 eV more. Where the energy is below zero, the defect would form until it had moved the Fermi level. These energies put the crystal 31 meV per atom above its competing phases of other formulas, so it is taken as level with them, which narrows the chemical potentials' range or fixes them.", "At a charge of −1 the defect can capture an electron from the conduction-band bottom, which frees 2.14 eV. Its luminescence isn't settled, since its levels aren't, so these numbers are only for information. The atoms then move, by 2.0 amu^½ Å in mass-weighted distance, and give 0.89 eV to phonons, so the emission peaks at 1.25 eV. Of that relaxation, 0.36 eV is the correction for the cell's size, mostly for the ions' polarisation beyond it. The motion and its forces are only those within the cell. By the forces that set off that motion, the phonons' mean energy is 70 meV, and so the Huang–Rhys factor is 13. That makes the band 0.59 eV wide at half its height in the cold, and 0.63 eV at 300 K. The two states' parabolas cross 0.44 eV up, which is the classical barrier to capture without light. Any error in HSE06's gap passes into these energies. This capture is at the level (−1/−2), 1.74 eV above the valence-band top and 2.14 eV below the conduction-band bottom. That isn't among the levels above, since the state at a charge of −1 misses being stable by 0.28 eV where it comes nearest. In that state, with one unpaired electron and 59% of the atoms' spin on one Pb and three O, it has 6 O at 2.20 to 2.36 Å, where Zr had 6 O at 2.01 to 2.21 Å.", "At a charge of +4 at least one starting structure didn't settle, or rearranged the whole cell, and is left out. Not every starting structure settled in the search for a distortion that traps a hole at a charge of 0, so a lower state at a charge of +1 may have been missed.", "These further numbers aren't settled. Another state at a charge of +4 isn't counted, since the whole cell rearranged. If it is counted, then by r²SCAN's own states, at +4, +3, +2, +1, 0, −1 and −2, (+4/0) lies 0.66 eV above the valence-band top.", "The remaining notes are on the crystal's structure and ground state.", "Another structure of this formula, one from the Materials Project in space group P4mm, lies 10 meV per atom below the crystal."]}, "run_times": {"this_property": ["Our DFT code, r²SCAN single point (10 atoms, 4×4×4 k-mesh): 6 s on 4 vCPUs (AMD EPYC).", "Our DFT code, HSE06 single point with band energies (10 atoms, 50 k-points, bands at 3 k-points): 34 s on 16 vCPUs (AMD EPYC).", "Our DFT code, r²SCAN single point with band energies (10 atoms, 5×5×5 k-mesh, bands at 4 k-points): 7 s on 4 vCPUs (AMD EPYC).", "Our DFT code, r²SCAN DFPT Γ-point phonons, permittivity and Born charges with their ground state (10 atoms, 4×4×4 k-mesh, 4×4×4 k-mesh for the density and further k-points of its own for the field's response): 17 s on 16 vCPUs (AMD EPYC).", "Our DFT code, r²SCAN DFPT Γ-point phonons with their ground state (10 atoms, 320 k-points): 36 s on 16 vCPUs (AMD EPYC).", "pydefect, finite-size charge corrections, 48 runs: 2 to 6 s each on 4 vCPUs, summing to 2.2 min.", "Its runs, timed or not, include those on the perfect crystal, and any on an element, but not those behind its hull of competing phases."]}}